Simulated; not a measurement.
{"formula": "TiV5C3", "space_group": "C2/m", "property": "orbital make-up of the electronic states", "method": {"name": "r²SCAN, with Löwdin's projections of the states", "program": "our DFT code", "known_error": "In our tests on 61 crystals, our DFT code and VASP agreed within 0.05 eV on a centre and 1 point on a share nine times in ten, but another choice of orbitals often changes a share by 10 to 60% of itself, and typically moves a centre by 0.1 eV, or by 0.3 for an early metal's d and 0.7 for a metal's p."}, "notes": ["Our DFT code projects the states on free atoms' orbitals, made orthogonal by Löwdin's method, and our own script averages over energy, so counts and shares are approximate.", "A shell's centre is the mean energy of the middle 80% of its filled states, over all its element's atoms, and its marks are the means around their 10% and 90% points. Its count includes its share of the bonds, so a formally empty shell has one too.", "Energies are from the Fermi level, and states are counted down to −17 eV. A shell may have gaps between its marks, so its centre is a mean and needn't be a level. Weight in a distant band can pull a mark far out, and the centre too.", "Densities of states are of both spins, and are converged to about 5%, except beside narrow peaks and in dips. Those at the Fermi level are averaged over about 0.1 eV, so beside a steep edge they take in its tail.", "The rest of the states lies in shells that aren't named, such as most elements' outer s, or in no orbital, as between the atoms. Most metals' empty p shells aren't projected on, so their neighbours' counts and shares take in part of that weight."], "values": {"filled_shells": {"Ti 3d": {"electrons_per_atom": 2.9, "centre_eV": -2.47, "lower_mark_eV": -6.9, "upper_mark_eV": -0.5}, "V 3d": {"electrons_per_atom": 3.9, "centre_eV": -2.34, "lower_mark_eV": -6.0, "upper_mark_eV": -0.5}, "C 2p": {"electrons_per_atom": 3.4, "centre_eV": -4.42, "lower_mark_eV": -5.8, "upper_mark_eV": -3.0}}, "states_at_the_fermi_level_per_eV_per_atom": 0.56, "mean_states_per_eV_per_atom_in_ranges_from_the_fermi_level": {"−1.5 to 0 eV": 0.6, "−0.3 to 0 eV": 0.54, "0 to 0.3 eV": 0.68, "0 to 1.5 eV": 0.98}, "shares_at_the_fermi_level_percent": {"V 3d": 83, "Ti 3d": 11, "C 2p": 3, "the rest": 3}, "states_at_the_fermi_level_per_eV_per_atom_of_its_element": {"Ti 3d": 0.56, "V 3d": 0.84, "C 2p": 0.053}}, "structure": {"cell": {"a": 9.088, "b": 6.664, "c": 7.435, "beta": 115.01}, "sites": [["Ti", "4i", 0.1032, 0, 0.3051], ["V", "4g", 0, 0.2979, 0], ["V", "4i", 0.2347, 0, 0.0299], ["V", "4i", 0.4305, 0, 0.6346], ["V", "8j", 0.1633, 0.2024, 0.6719], ["C", "2a", 0, 0, 0], ["C", "2c", 0, 0, 0.5], ["C", "4i", 0.333, 0, 0.8337], ["C", "4i", 0.3403, 0, 0.3336]], "relaxed_in": "r²SCAN", "starting_structure": "a calculated one from the Alexandria database"}, "ground_state": {"method": "r²SCAN", "program": "our DFT code", "energy_above_hull_meV_per_atom": 66, "magnetic_order": "none"}, "notes_on_the_results": {"notes": ["Within 1.5 eV of the Fermi level the density of states, per eV and atom and averaged over about 0.1 eV, is highest (1.33) at +1.05 eV. Within 1.5 eV of the Fermi level it is lowest (0.46) at −0.40 eV."]}, "run_times": {"this_property": ["Our DFT code, r²SCAN single point with density of states (18 atoms, 294 k-points, 1,690-point k-mesh for the density of states): 73 s on 16 vCPUs (AMD EPYC)."]}}